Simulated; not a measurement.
{"formula": "Sc2TaRh3", "space_group": "Cmmm", "property": "electric field gradients and quadrupole couplings", "method": {"name": "r²SCAN", "program": "our DFT code", "known_error": "In our tests on 74 crystals, 83 quadrupole couplings of various elements lay typically 10% from the measured ones, and within 25% four times in five, though small ones can be far off."}, "notes": ["The gradients are for atoms at rest. Vzz is the tensor's principal value of largest size. A coupling is the size of eQVzz/h, for the isotope's tabulated quadrupole moment Q (Stone, IAEA, INDC(NDS)-0833, 2021). A site's number counts its element's sites in the structure's order.", "Spin–orbit coupling is left out, which can move the gradients at and beside Ta. In our tests it moved some heavy elements' by next to nothing, and Bi's in Bi₂Se₃ by over half."], "caution": "Some of these results are doubtful; see the notes after them.", "structure": {"cell": {"a": 4.617, "b": 13.945, "c": 3.069}, "sites": [["Sc", "4i", 0, 0.3318, 0], ["Ta", "2a", 0, 0, 0], ["Rh", "2c", 0.5, 0, 0.5], ["Rh", "4j", 0, 0.1573, 0.5]], "relaxed_in": "r²SCAN", "starting_structure": "a calculated one from the Alexandria database"}, "values": {"sites": {"Sc": {"Vzz_1e21_V_per_m2": 1.56, "asymmetry": 0.6, "Vzz_axis": "along c (towards a neighbouring Sc)", "isotope": "45Sc", "quadrupole_coupling_size_MHz": 8.31, "highest_NQR_line_MHz": 1.71}, "Ta": {"Vzz_1e21_V_per_m2": 5.86, "asymmetry": 0.24, "isotope": "181Ta", "quadrupole_coupling_size_MHz": 449, "highest_NQR_line_MHz": 95.7}, "Rh1": {"Vzz_1e21_V_per_m2": 2.85, "asymmetry": 0.13}, "Rh2": {"Vzz_1e21_V_per_m2": -3.13, "asymmetry": 0.08}}}, "ground_state": {"method": "r²SCAN", "program": "our DFT code", "energy_above_hull_meV_per_atom": 73, "magnetic_order": "none"}, "repeats": [{"of": "a calculation of field gradients", "report": ["Electric field gradients at Sc, by VASP in r²SCAN, for the crystal at rest. Vzz is the tensor's principal value of largest size, in 10²¹ V/m², and η its asymmetry. C_Q is the size of eQVzz/h, for ⁴⁵Sc, which has spin 7/2 and Q = −220 mb. Every atom is held where it was in our DFT code's calculation of the field gradients.", "Sc: Vzz = +1.58 along c (towards a neighbouring Sc) and η = 0.66, so ⁴⁵Sc has C_Q = 8.41 MHz and its highest NQR line at 1.72 MHz.", "Vzz at other sites: Ta +5.46, Rh1 +3.70, Rh2 −3.54.", "Spin–orbit coupling is left out, which can move the gradients at and beside Ta.", "In our tests in r²SCAN, gradients of over 10²¹ V/m² differed between the two codes by 2.5% in the median, and by 14% or more at one site in ten.", "The number of sites follows from the structure, which the repeat holds, so it isn't checked."]}], "notes_on_the_results": {"notes": ["At Ta, Rh1 and Rh2, a coarser mesh of k-points may change the gradient by up to a quarter, or by 0.04 × 10²¹ V/m² where it is small."]}, "run_times": {"this_property": ["Our DFT code, r²SCAN single point with electric field gradients (6 atoms, 3,888 k-points): 20 s on 16 vCPUs (AMD EPYC).", "Our DFT code, r²SCAN single point with electric field gradients (6 atoms, 1,950 k-points): 35 s on 4 vCPUs (AMD EPYC).", "Together these used 7.7 vCPU-minutes."]}}